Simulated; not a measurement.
{"film": "amorphous Si₂N₂O", "guest": "Mg", "method": "Plane-wave PAW DFT in our DFT code, at Γ, in fixed periodic cells with one added atom of the guest. Many starts were proposed by a learned potential, and r²SCAN found every structure here, with a cutoff of 330 eV, coarse grids and a held total spin. Energies are single points at those structures, with a free spin and the program's search for lower electronic states, in r²SCAN, r²SCAN+rVV10 and PBEsol at 570 eV, and in HSE06 and DD-PBE0 at 510 eV. (The cutoffs are smooth, and the program's warnings quote their upper ends, 10% higher.) Another method may prefer another site, spin or path than r²SCAN's. DD-PBE0 is PBE0 with 1/ε∞ of exact exchange, here 0.3. A full shell with a wide gap was tested for a magnetic state only in r²SCAN. There is no spin–orbit coupling, and no thermal or zero-point term. A cell's highest filled and lowest empty Kohn–Sham levels are given where they lie at the guest, shifted for its images, which can put them outside the gap.", "cells": "The film is modelled by 6 periodic cells, with no surface, which were chosen from 32 for a low energy, a wide gap and few dangling bonds. First the learned potential PET-MAD-S 1.6 quenched 1 from the melt at a median rate of about 60 K/ps, with springs to keep hot anions from pairing; learned NEP potentials quenched 5 from the melt at a median rate of about 4 K/ps and a chosen density, with springs against gas molecules, and the learned PET-MAD-S 1.6 annealed those. r²SCAN, in an earlier build of our DFT code, then aged each by keeping whichever of over 100 local disturbances lowered it, and r²SCAN+rVV10 relaxed it to zero stress. This record uses 3 of them.", "check_against_measurements": "We found no measured energy of solution or charge level to check these against. Ten ions' bonds in silica, two silicate glasses and As₂Se₃ were a mean of 3.7% from those in X-ray absorption, and mostly too long, which missed our mark of 3%. The measured ions have compensating charges nearby, which these lack, and six are in a glass of another composition.", "known_errors": "Cells scatter by a median 0.14 eV, and in 10 trials another seed's first search moved the stablest energy by a mean of 0.15 eV (each about 6% of a typical one), and at worst by 0.65 eV. In cells four times as large, 9 energies at charge +1 moved by a mean of 0.02 eV (about 1%), 16 at +2 by 0.10 eV (2%), and 10 at higher charges by 0.25 eV (5%), and at worst by 0.53 eV. About a tenth of charged sites have a potential that is centred away from the guest, and can be further off. VASP's r²SCAN, at the same structures, differed from 21 energies of solution by a mean of 0.04 eV (1.5%). A search twice as hard found a site over 0.1 eV lower for 16 of 81 charges, and ended that much higher for 3. Real films have rarer and deeper sites, and other defects, than a few small cells do, and their density may differ.", "film_alone": {"atoms_in_a_cell": {"N": 44, "O": 22, "Si": 44}, "density_g_per_cm3": 2.84, "r²SCAN_permittivity_at_Γ_as_a_median_of_three_cells": {"static": 6.3, "optical": 3.3}, "gap_at_Γ_eV": {"r²SCAN": 3.74, "r²SCAN+rVV10": 3.68, "PBEsol": 3.19, "HSE06": 4.68, "DD-PBE0": 5.89}, "flaws_summed_over_these_cells": {"O with 3 bonds": 1, "Si with 5 bonds": 1, "N with 4 bonds": 1, "N with 2 bonds": 1}}, "definitions": "An energy of solution is that of moving one atom from its own crystal (hcp Mg, relaxed in each semilocal method on a dense mesh), or from the vacuum, to the lowest site found in a cell. Any electrons go to or from the middle of that method's gap. A real contact sets another Fermi level, and each eV higher adds the charge × 1 eV, so a negative energy needn't mean that the metal dissolves. A charge is the whole cell's, and needn't be the guest's oxidation state. Its images are corrected by Kumagai and Oba's scheme. Charges from 0 to +2 were tried. A learned potential relaxed over 100 starts in a cell, in its voids and its bonds, and at each charge r²SCAN relaxed the lowest few and some others. In cell 1 r²SCAN also started from low sites found there for Cd. In cell 3 r²SCAN also started from low sites found there for Co. The guest replaces no atom, so a slow reaction with the film could end lower. A charge has values only if r²SCAN leaves no loose electron, hole or spin in the film in at least half of the cells, though the film's own bonds may take up or give a pair of electrons. A level under 0 or over the gap lies in a band. Two of the film's atoms count as bonded up to 0.33 Å over their covalent radii's sum, unless both are Si, Ge, B or P and they share two or more N, O or C neighbours. A bond is listed as broken or made only if their distance also changes by over 0.5 Å, and a metal's contacts with metals, Si or Ge aren't listed.", "stablest_charge_at_mid-gap": {"r²SCAN": "0", "r²SCAN+rVV10": "0", "PBEsol": "0", "HSE06": "0", "DD-PBE0": "0"}, "its_mean_energy_of_solution_eV": {"from_its_crystal": {"r²SCAN": -0.98, "r²SCAN+rVV10": -1.11, "PBEsol": -0.87}, "from_the_free_atom": {"r²SCAN": -2.69, "r²SCAN+rVV10": -2.93, "PBEsol": -2.58, "HSE06": -2.3, "DD-PBE0": -2.33}}, "mean_charge_levels_over_the_valence_edge_eV": {"r²SCAN": {"+2/0": 1.39}, "r²SCAN+rVV10": {"+2/0": 1.38}, "PBEsol": {"+2/0": 1.22}, "HSE06": {"+2/0": 2.05}, "DD-PBE0": {"+2/0": 2.71}}, "methods_agree_on": {"the_stablest_charge": true, "the_sign_from_its_crystal": true, "the_sign_from_the_free_atom": true}, "by_charge": {"0": {"mean_from_its_crystal_eV": {"r²SCAN": -0.98, "r²SCAN+rVV10": -1.11, "PBEsol": -0.87}, "mean_from_the_free_atom_eV": {"r²SCAN": -2.69, "r²SCAN+rVV10": -2.93, "PBEsol": -2.58, "HSE06": -2.3, "DD-PBE0": -2.33}, "r²SCAN_lowest_sites": {"cell 1": {"from_its_crystal_eV": 0.13, "film's_bonds_changed": {"broken": {"Si–N": 2, "Si–O": 1}, "made": {"Si–N": 1}}, "neighbours_Å": "O 1.87, O 1.96, N 2.21, N 2.22", "guest's_Bader_charge_e": 1.76, "cell's_moment_μB": 0, "atoms_within_3.6_Å_of_the_guest_xyz": "O 0.90 1.52 0.62; O 0.08 -1.46 1.30; N -2.08 0.68 0.31; N -1.16 -1.40 -1.27; O 1.48 -1.07 -1.98; Si -2.40 -0.22 -1.23; Si 0.02 -1.69 -2.48; Si -1.09 -2.72 1.31; Si 0.62 2.68 1.65; N -1.87 0.76 -2.51; Si -2.16 2.51 0.33; Si 0.73 -1.88 2.80; Si -3.31 -0.43 0.98; O -0.80 2.44 2.48"}, "cell 2": {"from_its_crystal_eV": -1.83, "film's_bonds_changed": {"broken": {"Si–N": 1, "Si–O": 3}, "made": {"Si–N": 1, "Si–Si": 1}}, "neighbours_Å": "O 1.87, O 1.93, N 2.02", "cell's_moment_μB": 0, "atoms_within_3.6_Å_of_the_guest_xyz": "O -0.28 -0.76 1.69; O -0.19 0.37 -1.89; N 1.89 -0.66 -0.24; Si 2.65 0.21 -1.41; Si 0.42 -0.63 -2.94; N -2.84 0.74 -0.81; O 0.73 -2.10 -2.33; Si -0.51 -2.14 2.44; Si 2.98 -1.08 0.97; N 2.29 1.92 -1.46; N -1.25 3.14 -0.01; O 2.64 -0.18 2.29"}, "cell 3": {"from_its_crystal_eV": -1.25, "film's_bonds_changed": {"broken": {"Si–N": 4, "Si–O": 2}, "made": {"Si–N": 2, "Si–O": 2, "Si–Si": 1}}, "neighbours_Å": "N 1.97, N 1.98, N 1.99", "cell's_moment_μB": 0, "highest_filled_level": {"over_the_film's_valence_edge_eV": -0.72, "share_on_the_guest": 0.01}, "atoms_within_3.6_Å_of_the_guest_xyz": "N 1.21 -1.45 -0.54; N 0.96 1.62 0.59; N -1.27 0.69 -1.37; Si -2.35 1.34 -0.31; N -2.65 0.07 0.88; Si 2.79 -1.32 0.01; Si 0.06 2.91 1.09; Si 0.66 -2.54 -1.67; Si 2.59 1.50 0.90; N -1.63 2.69 0.64; N -0.74 0.45 3.10; Si -0.88 1.43 -2.79; N 3.24 0.38 -0.34; N -0.34 -1.71 -2.82; Si 0.57 -0.30 -3.40; Si -2.35 0.38 2.56"}}}, "+1": {"mean_from_its_crystal_eV": {"r²SCAN": -0.24, "r²SCAN+rVV10": -0.42, "PBEsol": -0.23}, "mean_from_the_free_atom_eV": {"r²SCAN": -1.95, "r²SCAN+rVV10": -2.24, "PBEsol": -1.94, "HSE06": -1.64, "DD-PBE0": -1.69}, "r²SCAN_lowest_sites": {"cell 1": {"from_its_crystal_eV": -0.19, "charge_correction_in_that_eV": 0.31, "film's_bonds_changed": {"broken": {"Si–O": 1}}, "neighbours_Å": "O 1.86, O 2.03, N 2.22, N 2.39", "guest's_Bader_charge_e": 1.77, "cell's_moment_μB": 1.0, "guest's_Hirshfeld_moment_μB": 0.02, "highest_filled_level": {"over_the_film's_valence_edge_eV": 1.06, "share_on_the_guest": 0.01}, "atoms_within_3.6_Å_of_the_guest_xyz": "O 0.89 1.55 0.50; O -0.03 -1.65 1.19; N -2.17 0.42 0.20; N -1.26 -1.65 -1.19; O 1.37 -1.28 -2.04; Si -1.31 -2.49 0.44; Si -2.53 -0.42 -1.34; Si -2.21 2.18 0.17; Si 0.55 2.69 1.56; Si -0.05 -1.94 -2.57; N -1.86 0.47 -2.61; O -0.81 2.34 2.40; Si 0.71 -2.26 2.59"}, "cell 2": {"from_its_crystal_eV": -0.89, "charge_correction_in_that_eV": 0.37, "film's_bonds_changed": {"broken": {"Si–O": 2}}, "neighbours_Å": "O 1.86, N 2.14, N 2.14, O 2.21, O 2.41", "guest's_Bader_charge_e": 1.76, "cell's_moment_μB": 1.0, "atoms_within_3.6_Å_of_the_guest_xyz": "O -0.14 -1.60 -0.94; N 2.05 -0.02 -0.62; N -1.65 1.01 0.91; O -0.63 1.47 -1.53; O 1.42 0.95 1.69; Si -1.85 2.11 -0.54; Si 2.67 1.04 0.63; Si 2.43 -1.78 -0.76; Si -3.25 0.31 0.46; Si -1.48 1.62 2.58; Si 0.17 -2.81 -1.92; Si 2.59 0.66 -2.12; Si -0.19 1.46 -3.20"}, "cell 3": {"from_its_crystal_eV": 0.35, "charge_correction_in_that_eV": 0.32, "film's_bonds_changed": {"broken": {"Si–N": 2, "Si–O": 1}, "made": {"Si–N": 2, "Si–O": 1}}, "neighbours_Å": "N 2.01, N 2.23, N 2.24, N 2.53, N 2.70", "guest's_Bader_charge_e": 1.74, "cell's_moment_μB": 1.0, "atoms_within_3.6_Å_of_the_guest_xyz": "N 1.00 1.71 -0.34; N -0.70 0.61 2.03; N 1.11 -1.14 -1.57; N -2.52 0.14 -0.10; N -0.95 0.86 -2.37; Si -2.19 1.43 -1.28; Si -2.36 0.54 1.61; Si 0.49 -0.06 -2.97; Si 0.13 3.05 0.14; Si 2.64 1.66 0.01; N 0.69 -1.83 2.43; Si 2.82 -1.11 -0.94; N -1.55 2.81 -0.35; Si 0.07 -0.45 3.25; O 2.83 1.09 1.57; N 2.94 -1.67 0.75; N 3.30 0.54 -1.21; Si 1.73 -2.79 1.42; Si -0.04 2.03 2.97"}}}, "+2": {"mean_from_its_crystal_eV": {"r²SCAN": -0.02, "r²SCAN+rVV10": -0.2, "PBEsol": -0.12}, "mean_from_the_free_atom_eV": {"r²SCAN": -1.73, "r²SCAN+rVV10": -2.01, "PBEsol": -1.83, "HSE06": -1.73, "DD-PBE0": -1.86}, "r²SCAN_lowest_sites": {"cell 1": {"from_its_crystal_eV": 0.03, "charge_correction_in_that_eV": 1.04, "film's_bonds_changed": {"broken": {"Si–O": 1}, "made": {"Si–O": 1}}, "neighbours_Å": "O 1.93, O 2.14, O 2.18, O 2.32", "guest's_Bader_charge_e": 1.8, "cell's_moment_μB": 0, "atoms_within_3.6_Å_of_the_guest_xyz": "O -0.60 0.48 1.77; O -0.74 1.98 -0.31; O 1.30 0.19 -1.74; O -0.10 -2.28 -0.45; N 1.51 2.06 1.14; N 2.86 -0.22 0.53; Si 0.01 2.85 0.93; Si 2.85 0.44 -1.07; Si 2.64 0.92 1.82; Si -0.94 1.48 2.95; Si -1.57 -3.01 -0.88; N -3.32 -0.66 -0.93; Si 1.20 -3.36 -0.27"}, "cell 2": {"from_its_crystal_eV": -0.77, "charge_correction_in_that_eV": 1.14, "film's_bonds_changed": "none", "neighbours_Å": "O 1.92, N 2.11, N 2.13, O 2.28, O 2.35", "guest's_Bader_charge_e": 1.77, "cell's_moment_μB": 0, "atoms_within_3.6_Å_of_the_guest_xyz": "O 0.23 -1.68 -0.90; N -1.66 1.00 0.83; N 2.00 0.13 -0.71; O -0.66 1.44 -1.64; O 1.40 0.88 1.67; Si -1.85 2.10 -0.62; Si 2.65 1.04 0.63; Si 2.22 -1.74 -0.85; Si -3.25 0.28 0.38; Si -1.50 1.63 2.50; Si 2.41 0.76 -2.22; N 2.44 -2.44 0.71; Si 0.21 -2.86 -2.05"}, "cell 3": {"from_its_crystal_eV": 0.69, "charge_correction_in_that_eV": 1.16, "film's_bonds_changed": "none", "neighbours_Å": "O 1.99, N 2.01, N 2.14, O 2.15, N 2.31", "guest's_Bader_charge_e": 1.74, "cell's_moment_μB": 0, "highest_filled_level": {"over_the_film's_valence_edge_eV": -2.16, "share_on_the_guest": 0.02}, "atoms_within_3.6_Å_of_the_guest_xyz": "O -1.09 -1.09 1.26; N -0.31 1.99 0.05; N 0.26 0.46 -2.07; O 0.82 0.27 1.96; N 2.27 -0.37 -0.17; Si 1.89 -0.24 -1.82; Si -0.68 -0.04 2.55; Si -0.37 2.15 -1.60; Si 2.37 -0.11 1.60; N 0.75 -2.85 -0.11; O -1.58 1.27 2.28; Si -1.42 2.52 1.17; Si 2.35 -2.18 0.12; N -0.81 -2.10 -2.31; Si -0.36 -0.69 -3.25; O 1.77 -1.87 -2.17; Si -1.99 -2.49 1.32; Si 0.58 -2.99 -1.83"}}}}, "doubts": ["Some of these results are doubtful; see the notes after them."], "notes_on_the_results": {"doubts": ["No lower charge than the stablest was tried.", "At charge 0 in cell 2, the guest binds to or undoes a flaw of the cell's own (O with 3 bonds, Si with 5 bonds), which may hold some of the charge, and may be rarer in a real film.", "At charge 0 in cell 2, the film ends 0.26 eV lower in r²SCAN once the guest is taken out again, and that gain isn't counted.", "At charge 0 in cell 3, the guest binds to or undoes a flaw of the cell's own (N with 2 bonds), which may hold some of the charge, and may be rarer in a real film.", "At charge 0, the cells' sites rank quite differently in PBEsol than in r²SCAN, so the mean there is probably too high, and its levels unsure.", "At charge +1 in cell 2, the guest binds to or undoes a flaw of the cell's own (O with 3 bonds, Si with 5 bonds), which may hold some of the charge, and may be rarer in a real film.", "At charge +1 in cell 3, in PBEsol, a hole lies in the film, or in a new bond between its anions.", "At charge +1 in cell 3, in r²SCAN, r²SCAN+rVV10, HSE06 and DD-PBE0, much of the spin lies in the film, away from the guest.", "At charge +1 in cell 3, the guest binds to or undoes a flaw of the cell's own (N with 2 bonds), which may hold some of the charge, and may be rarer in a real film.", "At charge +2 in cell 3, the guest binds to or undoes a flaw of the cell's own (N with 2 bonds), which may hold some of the charge, and may be rarer in a real film."]}, "run_times": ["the guest's starting places, by geometry alone, 3 runs: 21 to 44 s each on 4 vCPUs (Intel Xeon).", "relaxations with a learned potential, and not DFT, 18 runs (111 atoms): 6 to 30 s each on one shared H100.", "relaxations at each charge, in r²SCAN at the searches' cutoff, in our DFT code, 3 runs (111 atoms): 712 to 2,362 s each on 8 vCPUs (AMD EPYC, AMD EPYC 9755, Intel Xeon).", "relaxations at each charge, in r²SCAN at the searches' cutoff, in our DFT code, 9 runs (111 atoms): 47 to 397 s each on 4 vCPUs (AMD EPYC 9755, Intel Xeon).", "single points in r²SCAN, then r²SCAN+rVV10, then PBEsol, with the search for lower states, in our DFT code, 12 runs (110 to 111 atoms): 54 to 570 s each on 8 vCPUs (AMD EPYC, Intel Xeon).", "single points in HSE06, then DD-PBE0, with the search for lower states, in our DFT code, 3 runs (110 atoms): 12 to 15 s each on one H200.", "relaxations of the film with the guest taken out, in r²SCAN at the searches' cutoff, in our DFT code, 3 runs (110 atoms): 314 to 1,256 s each on 4 vCPUs (Intel Xeon).", "single points in r²SCAN, with the search for lower states, in our DFT code, 3 runs (110 atoms): 83 to 1,234 s each on 8 vCPUs (Intel Xeon).", "single points in HSE06, then DD-PBE0, with the search for lower states, in our DFT code, 9 runs (111 atoms): 14 to 30 s each on one H100.", "the free atom in r²SCAN, in our DFT code (1 atoms): 39 s on 8 vCPUs (AMD EPYC).", "the free atom in r²SCAN+rVV10, in our DFT code (1 atoms): 51 s on 8 vCPUs (AMD EPYC).", "the free atom in PBEsol, in our DFT code (1 atoms): 7 s on 8 vCPUs (AMD EPYC).", "the free atom in HSE06, in our DFT code (1 atoms): 27 s on 8 vCPUs (AMD EPYC).", "the free atom in DD-PBE0, in our DFT code (1 atoms): 26 s on 8 vCPUs (AMD EPYC).", "the guest's own crystal, relaxed in r²SCAN, in our DFT code (2 atoms): 18 s on 8 vCPUs (AMD EPYC).", "the guest's own crystal, relaxed in r²SCAN+rVV10, in our DFT code (2 atoms): 13 s on 8 vCPUs (AMD EPYC).", "the guest's own crystal, relaxed in PBEsol, in our DFT code (2 atoms): 9 s on 8 vCPUs (AMD EPYC)."]}